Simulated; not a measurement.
{"formula": "Cs3SiF7", "space_group": "P4/mbm", "property": "infrared spectrum", "method": {"name": "r²SCAN, from the harmonic vibrations at Γ and the Born charges", "program": "dft", "known_error": "In our tests of r²SCAN on 200 measured infrared and Raman lines of 41 crystals, half of the frequencies were within 1.6% and nine in ten within 7%, soft ones worst, but no intensity was compared with a measurement."}, "notes": ["By symmetry, the optical modes are 4A1g + 3B1g + 4B2g + 5Eg, seen in Raman spectra alone; 6A2u + 12Eu, seen in infrared spectra alone; and 3A1u + 3A2g + 5B1u + B2u, seen in neither.", "Only a few kinds of bond are examined in naming a mode's motion, so it may also stretch others.", "The lines are at their harmonic, transverse frequencies. Stability away from Γ wasn't calculated. Intensities are areas, averaged over directions and for a mole of the formula as it's written. A relative one has the largest as 100, and is null where symmetry forbids the line. Brackets give the direction of the field that is absorbed. Only the main shares of the kinetic energy are given.", "The remaining notes are on the crystal's structure and ground state.", "The gap of a halide in r²SCAN is typically 25 to 35% too narrow, by our tests."], "values": {"infrared_active_lines": 18, "strongest_line_cm-1": 706, "its_intensity_km_per_mol": 1160, "total_intensity_km_per_mol": 2739, "highest_polar_longitudinal_frequency_cm-1": 765, "lines": [{"frequency_cm-1": 43, "symmetry": "Eu (⊥ c)", "relative_intensity": 1, "raman_active": false, "kinetic_energy": "Cs 86%"}, {"frequency_cm-1": 50, "symmetry": "B1g", "relative_intensity": null, "raman_active": true, "kinetic_energy": "Cs 94%"}, {"frequency_cm-1": 51, "symmetry": "A1u", "relative_intensity": null, "raman_active": false, "kinetic_energy": "Cs 97%"}, {"frequency_cm-1": 51, "symmetry": "Eu (⊥ c)", "relative_intensity": 0, "raman_active": false, "kinetic_energy": "Cs 97%"}, {"frequency_cm-1": 56, "symmetry": "B1u", "relative_intensity": null, "raman_active": false, "kinetic_energy": "Cs 80%, F 17%"}, {"frequency_cm-1": 58, "symmetry": "A2u (∥ c)", "relative_intensity": 0, "raman_active": false, "kinetic_energy": "Cs 84%"}, {"frequency_cm-1": 63, "symmetry": "Eu (⊥ c)", "relative_intensity": 0, "raman_active": false, "kinetic_energy": "Cs 80%, F 17%"}, {"frequency_cm-1": 64, "symmetry": "A1g", "relative_intensity": null, "raman_active": true, "kinetic_energy": "Cs 100%"}, {"frequency_cm-1": 66, "symmetry": "Eg", "relative_intensity": null, "raman_active": true, "kinetic_energy": "Cs 81%, F 19%"}, {"frequency_cm-1": 71, "symmetry": "A2g", "relative_intensity": null, "raman_active": false, "kinetic_energy": "F 87%", "motion": "turns SiF₆ groups"}, {"frequency_cm-1": 79, "symmetry": "B1g", "relative_intensity": null, "raman_active": true, "kinetic_energy": "F 94%", "motion": "turns SiF₆ groups"}, {"frequency_cm-1": 79, "symmetry": "Eg", "relative_intensity": null, "raman_active": true, "kinetic_energy": "F 94%", "motion": "turns SiF₆ groups"}, {"frequency_cm-1": 88, "symmetry": "A2g", "relative_intensity": null, "raman_active": false, "kinetic_energy": "Cs 87%"}, {"frequency_cm-1": 88, "symmetry": "B2g", "relative_intensity": null, "raman_active": true, "kinetic_energy": "Cs 100%"}, {"frequency_cm-1": 89, "symmetry": "Eu (⊥ c)", "relative_intensity": 5, "raman_active": false, "kinetic_energy": "F 51%, Cs 37%", "motion": "shifts SiF₆ groups"}, {"frequency_cm-1": 89, "symmetry": "Eg", "relative_intensity": null, "raman_active": true, "kinetic_energy": "F 87%", "motion": "turns SiF₆ groups"}, {"frequency_cm-1": 94, "symmetry": "Eu (⊥ c)", "relative_intensity": 7, "raman_active": false, "kinetic_energy": "F 65%, Cs 20%", "motion": "shifts SiF₆ groups"}, {"frequency_cm-1": 97, "symmetry": "A2u (∥ c)", "relative_intensity": 6, "raman_active": false, "kinetic_energy": "F 96%"}, {"frequency_cm-1": 100, "symmetry": "A1u", "relative_intensity": null, "raman_active": false, "kinetic_energy": "F 97%"}, {"frequency_cm-1": 102, "symmetry": "B1u", "relative_intensity": null, "raman_active": false, "kinetic_energy": "F 66%, Cs 20%", "motion": "shifts SiF₆ groups"}, {"frequency_cm-1": 111, "symmetry": "A2u (∥ c)", "relative_intensity": 10, "raman_active": false, "kinetic_energy": "F 50%, Cs 41%", "motion": "shifts SiF₆ groups"}, {"frequency_cm-1": 138, "symmetry": "Eu (⊥ c)", "relative_intensity": 16, "raman_active": false, "kinetic_energy": "F 93%"}, {"frequency_cm-1": 179, "symmetry": "Eu (⊥ c)", "relative_intensity": 1, "raman_active": false, "kinetic_energy": "F 98%"}, {"frequency_cm-1": 255, "symmetry": "B2u", "relative_intensity": null, "raman_active": false, "kinetic_energy": "F 100%", "motion": "bends SiF₆ groups"}, {"frequency_cm-1": 256, "symmetry": "A1u", "relative_intensity": null, "raman_active": false, "kinetic_energy": "F 100%", "motion": "bends SiF₆ groups"}, {"frequency_cm-1": 258, "symmetry": "Eu (⊥ c)", "relative_intensity": 0, "raman_active": false, "kinetic_energy": "F 100%", "motion": "bends SiF₆ groups"}, {"frequency_cm-1": 265, "symmetry": "B1u", "relative_intensity": null, "raman_active": false, "kinetic_energy": "F 100%", "motion": "bends SiF₆ groups"}, {"frequency_cm-1": 268, "symmetry": "A2u (∥ c)", "relative_intensity": 0, "raman_active": false, "kinetic_energy": "F 100%", "motion": "bends SiF₆ groups"}, {"frequency_cm-1": 387, "symmetry": "B2g", "relative_intensity": null, "raman_active": true, "kinetic_energy": "F 100%", "motion": "bends SiF₆ groups"}, {"frequency_cm-1": 389, "symmetry": "A1g", "relative_intensity": null, "raman_active": true, "kinetic_energy": "F 100%", "motion": "bends SiF₆ groups"}, {"frequency_cm-1": 391, "symmetry": "B1g", "relative_intensity": null, "raman_active": true, "kinetic_energy": "F 100%", "motion": "bends SiF₆ groups"}, {"frequency_cm-1": 392, "symmetry": "Eg", "relative_intensity": null, "raman_active": true, "kinetic_energy": "F 100%", "motion": "bends SiF₆ groups"}, {"frequency_cm-1": 397, "symmetry": "A2g", "relative_intensity": null, "raman_active": false, "kinetic_energy": "F 100%", "motion": "bends SiF₆ groups"}, {"frequency_cm-1": 468, "symmetry": "Eg", "relative_intensity": null, "raman_active": true, "kinetic_energy": "F 100%", "motion": "stretches Si–F antisymmetrically"}, {"frequency_cm-1": 469, "symmetry": "Eu (⊥ c)", "relative_intensity": 12, "raman_active": false, "kinetic_energy": "F 81%, Si 19%", "motion": "bends SiF₆ groups"}, {"frequency_cm-1": 470, "symmetry": "Eu (⊥ c)", "relative_intensity": 0, "raman_active": false, "kinetic_energy": "F 85%, Si 15%", "motion": "bends SiF₆ groups"}, {"frequency_cm-1": 473, "symmetry": "B1u", "relative_intensity": null, "raman_active": false, "kinetic_energy": "F 81%, Si 19%", "motion": "bends SiF₆ groups"}, {"frequency_cm-1": 474, "symmetry": "A2u (∥ c)", "relative_intensity": 6, "raman_active": false, "kinetic_energy": "F 81%, Si 19%", "motion": "bends SiF₆ groups"}, {"frequency_cm-1": 474, "symmetry": "A1g", "relative_intensity": null, "raman_active": true, "kinetic_energy": "F 100%", "motion": "stretches Si–F antisymmetrically"}, {"frequency_cm-1": 486, "symmetry": "B2g", "relative_intensity": null, "raman_active": true, "kinetic_energy": "F 100%", "motion": "stretches Si–F antisymmetrically"}, {"frequency_cm-1": 645, "symmetry": "A1g", "relative_intensity": null, "raman_active": true, "kinetic_energy": "F 100%", "motion": "stretches Si–F symmetrically"}, {"frequency_cm-1": 646, "symmetry": "B2g", "relative_intensity": null, "raman_active": true, "kinetic_energy": "F 100%", "motion": "stretches Si–F symmetrically"}, {"frequency_cm-1": 706, "symmetry": "Eu (⊥ c)", "relative_intensity": 100, "raman_active": false, "kinetic_energy": "Si 62%, F 38%", "motion": "stretches Si–F antisymmetrically"}, {"frequency_cm-1": 708, "symmetry": "A2u (∥ c)", "relative_intensity": 62, "raman_active": false, "kinetic_energy": "Si 63%, F 37%", "motion": "stretches Si–F antisymmetrically"}, {"frequency_cm-1": 709, "symmetry": "B1u", "relative_intensity": null, "raman_active": false, "kinetic_energy": "Si 63%, F 37%", "motion": "stretches Si–F antisymmetrically"}, {"frequency_cm-1": 746, "symmetry": "Eu (⊥ c)", "relative_intensity": 5, "raman_active": false, "kinetic_energy": "Si 64%, F 36%", "motion": "stretches Si–F antisymmetrically"}]}, "structure": {"cell": {"a": 8.256, "c": 6.175}, "sites": [["Cs", "2a", 0, 0, 0], ["Cs", "4h", 0.1935, 0.6935, 0.5], ["Si", "2d", 0, 0.5, 0], ["F", "2b", 0, 0, 0.5], ["F", "4g", 0.1452, 0.6452, 0], ["F", "8k", 0.3973, 0.8973, 0.1953]], "relaxed_in": "r²SCAN", "starting_structure": "a measured one from the Crystallography Open Database"}, "ground_state": {"method": "r²SCAN", "program": "dft", "energy_above_hull_meV_per_atom": 0, "magnetic_order": "none"}, "notes_on_the_results": {"notes": ["The Born charges, as means over directions and each element's atoms, are 1.34 for Cs, 3.53 for Si and −1.08 for F. A line's dipole needn't follow from the mean Born charges, since their principal values run from −1.45 to −0.82 for F."]}, "run_times": {"this_property": ["r²SCAN DFPT Γ-point phonons, permittivity and Born charges with their ground state (22 atoms, 24 k-points, further k-points of its own for the field's response): 30 s on 16 vCPUs (AMD EPYC)."]}}